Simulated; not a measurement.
{"formula": "Mg3ZnTe4", "space_group": "P-43m", "property": "point defect", "of": {"defect": "Li on Zn's site"}, "method": {"name": "DD-RSH-CAM supercell at one k-point, with the atoms held where r²SCAN+rVV10 left them after a search in PBEsol, and corrected for its size", "program": "VASP 6.6.1, with our DFT code for the band gap and the permittivities, and pydefect 0.10.1 for the correction", "known_error": "Four deep acceptors' levels were 0.4 to 1.2 eV deeper than measured."}, "notes": ["VASP then ran DD-RSH-CAM on four of the defect's structures and on the perfect cell, with the atoms held. Those are the states that were stable in r²SCAN or might become so, and the hybrid hasn't tested any other charge. The valence-band top is the perfect cell's highest level, moved by r²SCAN's step from its k-point to the true top, and the gap of 3.5 eV is DD-RSH-CAM's by our DFT code. These values leave out spin–orbit coupling, which narrows the ground state's gap by 0.26 eV. DD-RSH-CAM's share of exact exchange falls from 100% at short range to 18% at long range, which is the inverse of the crystal's electronic permittivity, and is half way between at 0.4 Å.", "This Li has no valence electron left to give once the defect's charge is −1, so at +1 the further holes are on the host's atoms, some of which may have formed a new bond. Only the nearest neighbours are listed, so longer bonds may be left out.", "The remaining notes are on the crystal's structure and ground state.", "The gap in r²SCAN+rVV10 is typically 20 to 30% too narrow, by our tests.", "With spin–orbit coupling a gap in r²SCAN+rVV10 is usually too narrow, so it needn't be nearer the real one than the gap without."], "caution": "Some of these results are doubtful; see the notes after them.", "values": {"host_band_gap_eV": 3.47, "stable_charges": [1, 0, -1], "further_charges_may_be_stable": true, "transition_levels": [{"charges": "+1/0", "above_valence_band_eV": 0.42, "below_conduction_band_eV": 3.05}, {"charges": "0/-1", "above_valence_band_eV": 0.44, "below_conduction_band_eV": 3.03}]}, "structure": {"cell": {"a": 6.351}, "sites": [["Mg", "3c", 0, 0.5, 0.5], ["Zn", "1a", 0, 0, 0], ["Te", "4e", 0.242, 0.242, 0.242]], "relaxed_in": "r²SCAN+rVV10", "starting_structure": "a calculated one from the Alexandria database"}, "ground_state": {"method": "r²SCAN+rVV10", "program": "our DFT code", "energy_above_hull_meV_per_atom": 15, "magnetic_order": "none"}, "notes_on_the_results": {"notes": ["Charges from +1 to −1 were calculated, in a supercell of 48 atoms whose images lie 11.0 Å apart. There, at one k-point, VASP relaxed seven defect structures with PBEsol, and then, with r²SCAN+rVV10, the best at each charge that the defect held. A relaxation stops, often at its first step in the second functional, once it is predicted to gain under 4 meV more in the first or 8 meV in the second, and that gain is counted. One that runs out of steps may have up to 50 meV left. The size correction (after Kumagai and Oba) uses a static permittivity of 8.0.", "As the Fermi level rises through the gap, the defect's charge goes from +1 to 0, then −1. (+1/0) lies 0.42 eV above the valence-band top and 3.05 eV below the conduction-band bottom. (0/−1) lies 0.44 eV above the valence-band top and 3.03 eV below the conduction-band bottom.", "Counting from the valence-band top, the study from r²SCAN+rVV10's energies, in HSE06's gap of 2.8 eV, has (0/−1) at 0.48 eV. That puts (0/−1) 2.34 eV below HSE06's conduction-band bottom.", "At a charge of −1, it has 4 Te at 2.74 Å, where Zn had 4 Te at 2.66 Å. At a charge of 0, with one unpaired electron and 68% of the atoms' spin on one Te, it has 3 Te at 2.68 Å, where Zn had 4 Te at 2.66 Å. At a charge of +1, it has 4 Te at 2.62 to 2.83 Å, where Zn had 4 Te at 2.66 Å, and lies 0.7 Å off the site, and 2 Te atoms have moved 0.8 Å off their sites.", "The study in r²SCAN traps a hole 0.48 eV from the valence-band top, at a charge of 0. Methods can differ by half an eV or more on such a carrier, even on one structure.", "No starting structure put a second hole into the first one's distortion, so a state with two may lie lower than any here, which would deepen its level or add one.", "The charge 0 is stable by only 0.01 eV, which is within this method's error, so it may not be stable at all."]}, "run_times": {"this_property": ["Our DFT code, r²SCAN DFPT permittivity and Born charges with their ground state (8 atoms, 54 k-points, 96-point k-mesh for the field's response in a reduced basis): 2.1 min on 4 vCPUs (AMD EPYC).", "Our DFT code, RPA@r²SCAN dielectric matrix at one q-point with its ground state (8 atoms, 4 k-points, 1,069 empty bands, 150 eV screening cutoff): 32 s on 16 vCPUs (AMD EPYC).", "Our DFT code, DD-RSH-CAM single point (8 atoms, 32 k-points): 13 s on 16 vCPUs (AMD EPYC).", "Our DFT code, r²SCAN single point, 2 runs (8 atoms): 4 s (32 k-points) and 30 s (256 k-points) on 4 vCPUs (Intel Xeon).", "Our DFT code, r²SCAN single point with band energies, 3 runs (8 atoms): from 7 s (32 k-points, bands at 4 k-points) to 11 s (32 k-points, bands at 19 k-points) on 4 vCPUs (Intel Xeon), summing to 25 s.", "Our DFT code, HSE06 single point (8 atoms, 32 k-points): 23 s on 16 vCPUs (Intel Xeon).", "Our DFT code, r²SCAN DFPT Γ-point phonons, permittivity and Born charges with their ground state (8 atoms, 54 k-points, 96-point k-mesh for the field's response in a reduced basis): 14 min on 4 vCPUs (Intel Xeon).", "pydefect, finite-size charge corrections, 14 runs: 2 to 3 s each on 4 vCPUs (Intel Xeon), summing to 30 s.", "Its runs, timed or not, include those on the perfect crystal, and the semilocal search for the defect's structures."]}}